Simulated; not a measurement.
{"formula": "Rh2Ge3Se3", "space_group": "R-3", "property": "surface energy and band edges", "of": {"face": "(0 1 -1 2)", "terminations": ["Se, with 2 Ge at 0.75 Å beneath it as cut", "Ge, with Ge2Se2 at 0.23 Å beneath it as cut"]}, "method": {"name": "r²SCAN on a slab, with HSE06 for the band edges that are marked so", "program": "dft", "known_error": "In our tests on ten faces, ionisation energies were on average 0.4 eV off in HSE06 and 0.8 in r²SCAN, and up to 1.1 and 1.7 too low (MgO), and seven faces' affinities 0.3 and 0.4 eV off on average, and up to 0.9 and 1.2; the surface energy is untested."}, "notes": ["The band edges given are the crystal's own.", "Broken Ge–Se bonds may be left dangling, and a face that rebonds can have a far lower energy and other band edges.", "The surface stress is rough: in our test on one face of a metal, it went from 0.8 to 1.9 N/m with the mesh and the thickness.", "The slab's two sides differ, so its energy and stress are their means, and any pair of numbers is in the order of the terminations.", "The slab is bare and stoichiometric. A learned potential (PET-OMat) chose its cut and starting positions, from which r²SCAN relaxed it, with its middle held. A reconstruction may have been missed."], "caution": "Some of these results are doubtful; see the notes after them.", "structure": {"cell": {"a": 12.125, "c": 14.93}, "sites": [["Rh", "6c", 0, 0, 0.2469], ["Rh", "18f", 0.0011, 0.4973, 0.2491], ["Ge", "18f", 0.0106, 0.174, 0.8391], ["Ge", "18f", 0.0587, 0.6036, 0.106], ["Se", "18f", 0.0242, 0.1866, 0.3338], ["Se", "18f", 0.0509, 0.597, 0.5966]], "relaxed_in": "r²SCAN", "starting_structure": "a calculated one from the Materials Project", "slab": {"atoms": 96, "thickness_A": 18.3, "surface_cell": {"a": 8.59, "b": 12.13, "gamma": 90.0}}}, "values": {"mean_surface_energy_J_per_m2": 1.11, "ionisation_energy_eV": [4.82, 4.57], "electron_affinity_eV": [4.18, 3.92], "ionisation_energy_hse06_eV": [4.91, 4.66], "electron_affinity_hse06_eV": [3.93, 3.69], "work_function_eV": [4.91, 4.65], "mean_tensile_surface_stress_averaged_over_directions_N_per_m": 0.2, "outer_atoms_move_out_from_slab_middle_A": [{"Se": -0.1}, {"Ge": -0.36}]}, "ground_state": {"method": "r²SCAN", "program": "dft", "energy_above_hull_meV_per_atom": 0, "magnetic_order": "none"}, "notes_on_the_results": {"notes": ["The slab has no gap, because its faces have states of their own or charge passes between them. Moments or a larger reconstruction could open a gap and lower the energy.", "The band edges in HSE06 rest on its gap for the crystal, of 0.97 eV. In our tests on eight semiconductors of Ru or Ir, HSE06's gaps were 0.3 eV wider than measured on average, and r²SCAN's were the nearer in six.", "HSE06 was run on a mesh that is coarse for a slab with no gap, so its band edges are less sure.", "The cut breaks 5.8 Rh–Se (2.50 to 2.55 Å), 3.8 Rh–Ge (2.39 to 2.42 Å) and 1.9 Ge–Se (2.52 to 2.68 Å) bonds per nm², for the two new faces together.", "Another cut of this face gives 1.11 J/m², as the mean of its two sides.", "Another cut of this face gives 1.09 J/m².", "The remaining notes are on the crystal's structure and ground state.", "At its size, the gap in r²SCAN is typically 20 to 40% too narrow, by our tests, and can be under half the real one."]}, "run_times": {"this_property": ["The learned potential PET-OMat, first guess at the structure, which DFT may not use (32 atoms): 7 s on 4 vCPUs (AMD EPYC).", "The learned potential PET-OMat, screening and relaxations of candidate slabs, 3 runs (at most 128 atoms): from 2.3 min (1 face) to 10 min (14 faces) on 16 vCPUs, summing to 16 min.", "r²SCAN single point, 37 runs: from 35 s (64 atoms, 4 k-points, cell with vacuum) to 17 min (96 atoms, 35 k-points, cell with vacuum) on 16 vCPUs (Intel Xeon), summing to 3.4 h.", "r²SCAN single point, 2 runs (32 atoms): 42 s (4×4×4 k-mesh) and 7.7 min (392 k-points) on 4 vCPUs (Intel Xeon).", "r²SCAN relaxation in a fixed cell, 18 runs (cell with vacuum): from 1.8 min (64 atoms, 6 k-points, 9 steps) to 14 min (96 atoms, 15 k-points, 6 steps) on 16 vCPUs, summing to 97 min.", "HSE06 single point with band energies (32 atoms, 32 k-points, bands at 1 k-point): 96 s on 32 vCPUs (Intel Xeon).", "HSE06 single point (32 atoms, 32 k-points): 3.3 min on 32 vCPUs (AMD EPYC).", "r²SCAN single point with band energies, 5 runs: from 14 s (32 atoms, 32 k-points, bands at 1 k-point) to 12 min (96 atoms, 12 k-points, bands at 17 k-points, cell with vacuum) on 16 vCPUs (Intel Xeon), summing to 35 min.", "HSE06 single point, 7 runs (64 atoms, cell with vacuum): from 6.0 min (4 k-points) to 24 min (9 k-points) on 16 vCPUs (Intel Xeon), summing to 98 min.", "Together these used 124 vCPU-hours.", "These runs were for 9 cuts of its faces together."]}}